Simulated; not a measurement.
{"step": "Al(N(CH3)2)3I* → Al(N(CH3)2)3* + I*", "face": "Al₃Ti(110)", "about": "Part of a network of reactions for the thermal atomic layer deposition of Al3Ti on itself. The slab was cut from the crystal at rev-vdW-DF2's lattice (a = 3.833, c = 8.610 Å), and is 8.1 Å thick, with its lowest 57% of atoms held and Al outermost. In rev-vdW-DF2 it had the lowest surface energy of 23 endings of 9 low-index faces that aren't polar, each in its smallest cell, at chemical potentials midway between those of the film's equilibria with its two neighbouring solids. In rev-vdW-DF2's tests of this slab with Cl, CO and an adatom, a finer k-mesh than the energies' moved an energy of adsorption by up to 0.03 eV (1.9%), a wider cell (where the site was the same) by 0.007 eV (0.5%), and more held layers by 0.07 eV (4.5%), where the percentages are of those energies' mean size.", "method": "Plane-wave PAW DFT in our DFT code. rev-vdW-DF2 made the structures and vibrations, from starts that learned potentials proposed, and r²SCAN+rVV10, optB88-vdW and RPBE are single points on those structures. optB88-vdW is close kin to rev-vdW-DF2, so their agreement shows little, and RPBE has no dispersion, so it binds large fragments too weakly. A star marks what is adsorbed. Each fragment is alone in its cell on a clean face, where a film that grows is crowded and rough. Energies are electronic, with no zero-point energy unless they say so. The slab is Al88Ti24, with its lowest 64 atoms held, in a cell of 1.87 nm² by 27.5 Å, with a dipole correction. Its k-mesh is 2×2 shifted for structures and 2×2 shifted for energies, which are extrapolated from a Gaussian smearing of 0.2 eV. Each energy had a search for lower electronic states. rev-vdW-DF2's also tested for a magnet, and the other methods have spin only where it found one. Wavenumbers are with the slab held still, so by the reduced mass the stretch of a bond to one of its atoms is too low, by up to about half where that atom is much the lighter. Reactants and products are each at their lowest found, and apart, from runs that aren't among those timed here. For a metal complex that any cycle doses, a whole silane, H2, O2, O3 and N2O, that is only among the forms in which it lands from the gas. Atoms count as bonded within 1.22 times the sum of their covalent radii plus 0.1 Å, and hollows of different stacking aren't told apart.", "search": "The learned potential PET-MAD began 18 scans and 40 guesses with the bonds half made, and refined the lowest, which it also tried at 24 other places. Another learned potential climbed from 32 copies of the lowest tops. DFT tried 4 of the lowest paths, and a lower one may exist. Moves between sites and conformers are taken to be faster than the step. One calculator jumped between all these structures, which is the likely cause of any warning on its trajectory's energy.", "known_errors": ["Against 15 barriers of small molecules on Ru, Rh, Ir and NiAl, derived from measurements (three are those of functionals that match molecular beams, one of them RPBE), the mean absolute error was 0.41 eV (46% of the mean size) in rev-vdW-DF2, 0.50 (55%) in r²SCAN+rVV10, 0.35 (39%) in optB88-vdW and 0.16 (18%) in RPBE. On average rev-vdW-DF2 put the 7 from the gas 0.56 eV (77%) too low, the 5 splittings on the surface 0.29 eV (31%) too low and the 3 recombinations 0.28 eV (22%) too high. In rev-vdW-DF2, 29 differences between them of over 0.2 eV (0.87 on average) were 58% off, and 86% had the right sign. So rev-vdW-DF2 missed our pass mark (0.2 eV and 25%, with differences under 50% off and 85% right in sign). RPBE met it. Trends between faces are barely tested. No measured case had a halogen, a precursor or a large ligand, or was on Mo or a silicide.", "In all 26 whole reactions that were checked against tabulated enthalpies (of metal halides, carbonyls and RuO₄), all four methods put the way from the gaseous precursor to the film too far uphill, by a mean 1.6 to 1.9 eV a molecule (47% to 57% of the mean size). Their spread doesn't show this error, and how it's shared among the steps is unknown.", "A random 162 steps were searched again on PET-MAD alone, about three times as hard and from another seed. In rev-vdW-DF2 its top was over 0.1 eV lower (about 14% of a typical barrier) in 24, and that much higher in 11. Only 10 of the lower ones were converged saddles that lead to the products, and those were at most 0.5 eV lower.", "As a test of the program alone, VASP made r²SCAN+rVV10 single points on the same structures for 1099 steps of smaller fragments without spin. Its barriers differed from our DFT code's by a mean 0.004 eV (0.6% of their mean size), and by at most 0.03."], "outcome": "The top is a saddle that was converged on DFT's forces, with a negative curvature along its mode. DFT relaxations from its two sides gave the structures before and after it. Those could stop at 0.05 eV/Å, so either may be a shelf and no true minimum.", "top_above_the_reactants_eV": {"rev-vdW-DF2": 0.66, "r²SCAN+rVV10": 0.68, "optB88-vdW": 0.69, "RPBE": 0.43, "range": "0.26 eV, 42% of their mean size (0.03 eV without RPBE)"}, "reaction_energy_eV": {"rev-vdW-DF2": -0.46, "r²SCAN+rVV10": -0.52, "optB88-vdW": -0.38, "RPBE": -0.67, "range": "0.29 eV, 57% of their mean size (0.14 eV without RPBE)", "signs": "agree"}, "rates": {"about": "By transition-state theory, at kT/h over the highest in free energy of the top and the two sides, with no tunnelling, diffusion or count of equivalent paths. Where two fragments meet, a constant is per site, and is to be multiplied by both coverages. The adsorbate's atoms vibrate harmonically on a rigid slab, with imaginary modes and those under 50 cm⁻¹ raised to that, which understates the entropy of what is loosely bound.", "°C": [200, 300, 400], "forward": {"rev-vdW-DF2_zero_point_change_to_the_top_eV": -0.04, "rev-vdW-DF2_prefactor_over_the_top_at_300_°C_per_s": "3.7e+13", "log10_rate_constant_per_s": {"rev-vdW-DF2": [6.9, 8.1, 9.0], "r²SCAN+rVV10": [6.7, 8.0, 8.8], "optB88-vdW": [6.6, 7.9, 8.8], "RPBE": [9.4, 10.1, 10.7], "range": [2.8, 2.2, 1.9], "range_without_RPBE": [0.3, 0.2, 0.2]}}, "backward": {"rev-vdW-DF2_zero_point_change_to_the_top_eV": 0.02, "rev-vdW-DF2_prefactor_over_the_top_at_300_°C_per_s": "4.1e+12", "log10_rate_constant_per_s": {"rev-vdW-DF2": [0.4, 2.5, 4.0], "r²SCAN+rVV10": [-0.4, 1.9, 3.5], "optB88-vdW": [1.0, 3.0, 4.5], "RPBE": [0.6, 2.7, 4.2], "range": [1.4, 1.1, 1.0], "range_without_RPBE": [1.4, 1.1, 1.0]}}}, "in_rev-vdW-DF2": {"apart": {"Al(N(CH3)2)3I*": "Al to 1 Al; N to 1 Al (×3)", "Al(N(CH3)2)3*": "Al to 4 Al and 1 Ti; N to 1 Al (×2)", "I*": "I to 2 Al"}, "along_the_path": {"before": {"eV_against_the_top_on_the_structures_mesh": -0.46, "parting_Al1–I29_Å": 2.65, "bonded": "N to 1 Al (×2); I to 1 Al"}, "top": {"eV_against_the_top_on_the_structures_mesh": 0.0, "parting_Al1–I29_Å": 3.52, "bonded": "Al to 2 Al; N to 1 Al (×2); I to 2 Al"}, "after": {"eV_against_the_top_on_the_structures_mesh": -0.76, "parting_Al1–I29_Å": 4.62, "bonded": "Al to 2 Al and 1 Ti; N to 1 Al (×2); I to 2 Al"}}, "at_the_top": {"bonds_to_the_slab_Å": {"Al1–Al(s)": [3.02, 3.04], "N6–Al(s)": [2.09], "N24–Al(s)": [2.04], "I29–Al(s)": [2.79, 2.96]}, "own_bonds_Å": {"Al1–N6": 1.92, "C2–N6": 1.49, "N6–C7": 1.49, "Al1–N15": 1.82, "C11–N15": 1.46, "N15–C16": 1.45, "Al1–N24": 1.92, "C20–N24": 1.48, "N24–C25": 1.48}, "bader_charge_e": -1.17, "bader_charges_e": {"Al1": 2.16, "C2": 0.26, "N6": -1.52, "C7": 0.29, "C11": 0.35, "N15": -1.39, "C16": 0.35, "C20": 0.28, "N24": -1.53, "C25": 0.28, "I29": -0.69}, "work_function_eV": {"clean": 4.31, "with_it": 3.72}, "largest_move_of_a_slab_atom_Å": 0.22, "wavenumbers_cm-1": "33i 29 51 57 68 78 92 106 124 140 144 157 184 188 195 205 220 229 231 244 263 275 284 327 343 365 377 393 442 460 522 583 622 872 878 969 1002 1012 1049 1063 1065 1076 1080 1085 1118 1128 1133 1140 1195 1202 1248 1373 1384 1392 1401 1403 1407 1413 1418 1421 1425 1430 1437 1441 1445 1450 1452 1457 1467 2842 2853 2858 2866 2885 2894 2899 2903 2946 2957 2960 2961 2994 3002 3014 3022 3024 3035", "structure_Å": "Al1 0.00 0.00 2.68; C2 2.05 -1.86 2.62; H3 2.03 -2.03 3.71; H4 1.28 -2.50 2.16; H5 3.04 -2.20 2.25; N6 1.83 -0.43 2.28; C7 2.93 0.37 2.87; H8 2.92 0.33 3.97; H9 2.88 1.41 2.54; H10 3.90 -0.03 2.52; C11 -1.82 -0.34 4.91; H12 -2.56 -0.08 4.14; H13 -1.97 0.32 5.78; H14 -2.07 -1.37 5.24; N15 -0.45 -0.25 4.42; C16 0.45 -0.78 5.43; H17 0.31 -1.86 5.61; H18 1.50 -0.60 5.17; H19 0.27 -0.27 6.40; C20 0.41 2.82 2.73; H21 0.50 2.75 3.83; H22 1.41 2.72 2.27; H23 0.04 3.82 2.46; N24 -0.51 1.79 2.20; C25 -1.86 2.10 2.72; H26 -1.86 2.11 3.82; H27 -2.17 3.11 2.38; H28 -2.60 1.38 2.35; I29 -1.99 -2.90 2.52; Al(s) 1.75 -0.20 0.20; Al(s) -0.43 1.62 0.17; Al(s) -3.08 -1.77 0.02; Al(s) -0.91 -3.51 0.02"}}, "notes": ["Whatever has over nine atoms other than H is in a wider cell than the rest. Each energy is taken against its own cell's clean slab."], "run_times": ["a search for a fragment's poses with the learned potential PET-MAD (141 atoms): 1,119 s on 16 vCPUs (AMD EPYC).", "a search for a step's saddles with the learned potential PET-MAD (141 atoms): 3,527 s on 16 vCPUs (Intel Xeon).", "rev-vdW-DF2 search for a saddle and its ends in our DFT code, with the learned potential PET-MAD choosing the steps, 2 runs (141 atoms): 604 to 4,989 s each on 16 vCPUs (AMD EPYC, Intel Xeon).", "rev-vdW-DF2 relaxation of a slab in our DFT code (112 atoms): 39 s on 16 vCPUs (AMD EPYC).", "rev-vdW-DF2 single point on a slab in our DFT code, with a search for lower electronic states, 3 runs (112 to 141 atoms): 21 to 837 s each on 16 vCPUs (AMD EPYC, Intel Xeon).", "r²SCAN+rVV10 single point on a slab in our DFT code, with a search for lower electronic states, 2 runs (112 to 141 atoms): 121 to 342 s each on 16 vCPUs (AMD EPYC, Intel Xeon).", "optB88-vdW single point on a slab in our DFT code, with a search for lower electronic states, 2 runs (112 to 141 atoms): 41 to 144 s each on 16 vCPUs (AMD EPYC, Intel Xeon).", "RPBE single point on a slab in our DFT code, with a search for lower electronic states, 2 runs (112 to 141 atoms): 27 to 37 s each on 16 vCPUs (AMD EPYC).", "searches for saddles and their ends with a learned potential, and not DFT (141 atoms): 26 s on one shared H100.", "rev-vdW-DF2 force constants of an adsorbate by finite differences in our DFT code, 5 runs (141 atoms): 701 to 3,925 s each on 16 vCPUs (AMD EPYC, Intel Xeon)."]}